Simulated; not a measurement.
{"formula": "Sc2W3O12", "space_group": "P2/c", "property": "band gap under pressure", "method": {"name": "r²SCAN, from cells of slightly less and more volume with the shape and atoms relaxed, at 0 K", "program": "dft", "known_error": "In our tests of r²SCAN on nine mostly stiff crystals without moments, the gap's dE/d ln V was on average 1.0 eV from the measured one and its dE/dP 7 meV per GPa, though a soft crystal's error per GPa can be many times that."}, "notes": ["The slopes leave out spin–orbit coupling, which can change them.", "The remaining notes are on the crystal's structure and ground state.", "In a wide-gap oxide of Ti, V, Nb, Ta, Mo or W, the gap in r²SCAN is typically 0 to 15% below the measured edge of absorption, by our tests."], "caution": "Some of these results are doubtful; see the notes after them.", "values": {"gap_slope_with_pressure_meV_per_GPa": null, "gap_slope_with_log_volume_eV": null, "least_direct_gap_slope_with_log_volume_eV": -0.51, "hydrostatic_bulk_modulus_GPa": 132}, "structure": {"cell": {"a": 6.9, "b": 5.765, "c": 10.786, "beta": 107.21}, "sites": [["Sc", "4g", 0.1872, 0.1674, 0.0964], ["W", "2e", 0, 0.6846, 0.25], ["W", "4g", 0.3337, 0.3231, 0.4283], ["O", "4g", 0.142, 0.3857, 0.9294], ["O", "4g", 0.1406, 0.1298, 0.457], ["O", "4g", 0.1702, 0.1194, 0.7125], ["O", "4g", 0.1917, 0.3928, 0.2445], ["O", "4g", 0.4677, 0.405, 0.593], ["O", "4g", 0.489, 0.1331, 0.11]], "relaxed_in": "r²SCAN", "starting_structure": "a calculated one from the Materials Project"}, "ground_state": {"method": "r²SCAN", "program": "dft", "energy_above_hull_meV_per_atom": 23, "band_gap_eV": 3.76, "band_gap_with_spin_orbit_eV": 3.73, "magnetic_order": "none"}, "notes_on_the_results": {"notes": ["With 2% less and more volume (steps of 0.02 in ln V), and the shape and atoms relaxed, the pressure changes by +2.74 and −2.52 GPa, which is a bulk modulus of 132 GPa. Each 1% of volume changes a by 0.27%, b by 0.37% and c by 0.35%, and the angles too.", "The r²SCAN gap changes by 0 meV when squeezed and by −17 meV when stretched. Those make no single slope, as the bottom of the conduction bands moves to another k-point when stretched. The squeezed side alone gives a dE/d ln V of −0.01 eV and the stretched side −0.85, and neither counts as a result.", "The least direct gap changes by +9 meV when squeezed and by −11 meV when stretched, so its dE/d ln V is −0.51 eV and its dE/dP is 3.9 meV per GPa.", "A slope of under 1 eV in the volume is within the method's error, so even its sign is unsure.", "The remaining notes are on the crystal's structure and ground state.", "The crystal lies 23 meV per atom above another structure of this formula, a measured one (COD 4001188) in space group Pbcn."]}, "run_times": {"this_property": ["r²SCAN relaxation in a fixed cell, 7 runs (34 atoms, 100 k-points): from 39 s (2 steps) to 83 s (6 steps) on 16 vCPUs (Intel Xeon), summing to 7.1 min.", "r²SCAN single point with band energies, 3 runs (34 atoms, 24 k-points): from 13 s to 20 s (both of those: bands at 36 k-points) on 16 vCPUs (Intel Xeon), summing to 52 s.", "Together these used 2.1 vCPU-hours."]}}